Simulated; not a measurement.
{"formula": "Na2TlPuBr8", "space_group": "P2/m", "property": "refractive index and optical absorption", "method": {"name": "r²SCAN+rVV10 by independent particles, moved to HSE06's gap, without excitons, local fields, phonons or spin–orbit coupling", "program": "dft"}, "notes": ["The remaining notes are on the crystal's structure and ground state.", "A partly filled 5f shell has several states in r²SCAN, and a calculation can end in one that is up to 0.1 eV per atom above the lowest, with another gap and another ranking of the magnetic orders.", "r²SCAN puts the filled 5f levels of plutonium too high and the empty ones too low, so the real gap may be much wider than r²SCAN's, as it was by 1.5 to 2 eV in our tests of three dioxides.", "With spin–orbit coupling a gap in r²SCAN+rVV10 is usually too narrow, so it needn't be nearer the real one than the gap without.", "r²SCAN+rVV10 can choose the wrong magnetic order, or give one to a crystal that really has none."], "caution": "Some of these results are doubtful; see the notes after them.", "values": {"refractive_index_at_589_nm": null, "onset_of_direct_absorption_at_1_per_μm_eV": null}, "structure": {"cell": {"a": 6.521, "b": 8.64, "c": 6.769, "beta": 93.01}, "sites": [["Na", "2i", 0, 0.2489, 0], ["Tl", "1g", 0.5, 0, 0.5], ["Pu", "1h", 0.5, 0.5, 0.5], ["Br", "2m", 0.2596, 0, 0.1683], ["Br", "2n", 0.2443, 0.5, 0.1543], ["Br", "4o", 0.2623, 0.2441, 0.6523]], "relaxed_in": "r²SCAN+rVV10", "starting_structure": "a calculated one from the Alexandria database"}, "ground_state": {"method": "r²SCAN+rVV10", "program": "dft", "energy_above_hull_meV_per_atom": 49, "magnetic_order": "antiferromagnetic", "kind_of_order_is_decided_in_this_method": false}, "notes_on_the_results": {"notes": ["The unshifted direct gap is under 0.15 eV. The dipoles grow as one over that gap, and a shift doesn't shrink them, so the absorption near the edge can be far too high. So none of the figures in these notes is given as a value.", "Optical spectrum by independent particles, in the DFT code with r²SCAN+rVV10, without excitons, local fields, phonons or spin–orbit coupling. Every transition is moved up by 1.59 eV, which makes the least direct gap 1.69 eV, as in HSE06. That is also its band gap.", "The transition across r²SCAN+rVV10's least direct gap is forbidden or nearly so: its Kane energy 2|p|²/m is under 0.01 eV. No transition at that point up to 3.0 eV higher has a mean Kane energy of 1 eV.", "Averaged over polarisations, absorption reaches 1 per μm (10⁴ cm⁻¹) at 1.92 eV, which is 0.23 eV above the band gap of 1.69 eV, and 10 per μm at 3.70 eV. At 589 nm (2.10 eV) it is 2.5 per μm.", "Some polarisation reaches 1 per μm at 1.71 eV, and at 2.14 eV all of them do, a spread of 0.42 eV. The first polarisation lies at 13° from c and the last at 19° from a, 61° apart. In between, the strongest absorption falls back to 0.81 per μm, at 1.86 eV.", "Up to 9 eV, the mean ε₂, smoothed by 0.1 eV, has peaks of 0.64 at 2.4 eV, 0.75 at 3.0 eV, 1.4 at 4.4 eV and 3.2 at 5.9 eV.", "With the ions held, the mean permittivity is 3.74 in the static limit, for a long-wave index of 1.93 and a birefringence of 0.131. At 589 nm the mean refractive index is 2.04 (1.98 along b, 2.01 at 20° from a and 2.13 at 23° from c), with a birefringence of 0.151. That photon's energy lies above the direct gap, so the index there is the real part of a complex one, and can change fast with the wavelength. The mean index doesn't rise from 656 nm to 486, where it is 2.08 and 1.95, so it has no Abbe number.", "Sunlight (AM1.5G) offers 22.6 mA/cm² above the band gap of 1.69 eV, of which a film 500 nm thick on a mirror, with no reflection at its front, absorbs 17.8. With only the radiative loss of a perfect absorber with that gap, the film's efficiency would be 22.8%.", "The shift exceeds the gap that it corrects, so the strength of the absorption near the edge is uncertain. In a magnet one shift for all transitions is crude, and those within an ion's own shell, which colour many such crystals, are missing. With Tl and Pu, spin–orbit coupling could lower the edge by anything from almost nothing to about 1.2 eV, and no value from this spectrum is corrected for that. If p, d or f levels of Tl and Pu form a band edge, spin–orbit coupling mixes them, which can brighten a weak or forbidden transition, though not one that parity forbids, and can shrink the spread between polarisations. r²SCAN+rVV10 misplaces the f levels of Pu, so the transitions from or to them are unreliable.", "The remaining notes are on the crystal's structure and ground state.", "The crystal's relaxation moved far from the starting structure.", "The ground state's moments on plutonium are the spins alone, without the orbital moments that spin–orbit coupling brings. The real moments on plutonium, and their order, may be quite different, or they may vanish.", "The magnetic order is undecided, since the lowest states are too close to rank with confidence."], "on_the_method": {"known_error": "Our tests don't cover a spectrum that fails its checks."}}, "run_times": {"this_property": ["HSE06 single point with band energies, 2 runs (24 atoms, 12 k-points, bands at 4 k-points, spin-polarised): 23 to 36 min each on 32 vCPUs (Intel Xeon).", "PBEsol+U single point, 2 runs (24 atoms, 5 k-points, spin-polarised): 24 to 41 s each on 4 vCPUs (Intel Xeon).", "PBEsol+U search for the lowest filling of the orbitals (24 atoms, 5 k-points, spin-polarised, light settings): 4.5 min on 4 vCPUs (Intel Xeon).", "r²SCAN+rVV10 single point with independent-particle optics, 2 runs (24 atoms, 120 k-points, spin-polarised): 3.0 min (1 k-point for the optics, 56 empty bands) and 70 min (156 empty bands, k·p interpolation between the k-points) on 16 vCPUs (Intel Xeon).", "Together these used 51 vCPU-hours."]}}